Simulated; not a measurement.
{"formula": "HoY4N5", "space_group": "I4/mmm", "property": "effective masses", "method": {"name": "r²SCAN without spin–orbit coupling or phonons, as the bare bands' conductivity masses, averaged over each edge's carriers at 300 K", "program": "Our DFT code and BoltzTraP2 26.3.1"}, "notes": ["A carrier's mass is the harmonic mean over directions.", "The distance to the next band is the least at one k-point, among the states within 0.1 eV of the edge.", "Real 4f levels, which are left out, can lie within the gap, and then take the place of a band edge.", "Coordinates of k are in the reciprocal axes of the conventional cell.", "The remaining notes are on the crystal's structure and ground state.", "Ho is calculated as trivalent, with its 4f electrons held in the core, so their moment and levels are left out. Its PAW file is pslibrary's, regenerated with an added f projector that was set by agreement with VASP."], "caution": "Some of these results are doubtful; see the notes after them.", "structure": {"cell": {"a": 3.456, "c": 24.436}, "sites": [["Ho", "2a", 0, 0, 0], ["Y", "4e", 0, 0, 0.1999], ["Y", "4e", 0, 0, 0.4004], ["N", "2b", 0, 0, 0.5], ["N", "4e", 0, 0, 0.0994], ["N", "4e", 0, 0, 0.3001]], "relaxed_in": "r²SCAN", "starting_structure": "a calculated one from the Alexandria database"}, "values": {"electron_mass_mₑ": 0.22, "electron_density_of_states_mass_mₑ": 0.62, "effective_density_of_conduction_states_at_300_K_per_cm3": 1.2e+19, "conduction_bottom_at": "zone-boundary point k = (0, 0, 1)", "distance_to_the_next_conduction_band_eV": 0.24, "hole_mass_mₑ": 0.51, "hole_masses_by_direction_mₑ": {"in the ab plane": 0.51, "along c": 0.52}, "hole_density_of_states_mass_mₑ": 1.3, "effective_density_of_valence_states_at_300_K_per_cm3": 3.5e+19, "valence_top_at": "Γ", "distance_to_the_next_valence_band_eV": 0.0}, "ground_state": {"method": "r²SCAN", "program": "our DFT code", "energy_above_hull_meV_per_atom": 1, "magnetic_order_without_4f_moments": "none"}, "notes_on_the_results": {"notes": ["Three bands meet at the valence top, to within 5 meV.", "The gap of these bands, 0.55 eV, is well under HSE06's, 1.06, so a light band's mass is probably too light.", "The remaining notes are on the crystal's structure and ground state.", "At its size, the gap in r²SCAN is typically 20 to 40% too narrow, by our tests, and can be under half the real one."], "on_the_method": {"known_error": "These bands' gap is far from HSE06's, which our tests don't cover, and a light band's mass can then be off by a factor of two or more."}}, "run_times": {"this_property": ["Our DFT code, r²SCAN single point with band energies (10 atoms, 243 k-points, bands at 51 k-points): 14 s on 4 vCPUs (Intel Xeon).", "Our DFT code, r²SCAN single point with band energies, 5 runs (10 atoms, 243 k-points): from 8 s (bands at 140 k-points) to 16 s (bands at 320 k-points) on 16 vCPUs (Intel Xeon), summing to 58 s.", "BoltzTraP2, band interpolation and Boltzmann transport (10 atoms, 13 bands, 655 irreducible k-points): 32 s on 4 vCPUs (AMD EPYC).", "Together these used 19 vCPU-minutes."]}}